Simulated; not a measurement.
{"formula": "Cs2PuB2O7", "space_group": "C2/c", "property": "refractive index and optical absorption", "method": {"name": "r²SCAN by independent particles, moved to HSE06's gap, without excitons, local fields, phonons or spin–orbit coupling", "program": "dft", "known_error": "We have no test on magnets, and in our tests on 54 other crystals with direct gaps over 1.2 eV, it missed the refractive index measured below the gap by 3% on average."}, "notes": ["Spin–orbit coupling, which is left out, splits a partly filled f shell, and may change the gap and this spectrum markedly.", "The onsets share the error of HSE06's gap. We have no test on such magnets, and in our tests on four magnetic dioxides of actinides HSE06 missed the measured gap by 0.3 eV on average.", "The remaining notes are on the crystal's structure and ground state.", "A partly filled 5f shell has several states in r²SCAN, and a calculation can end in one that is up to 0.1 eV per atom above the lowest, with another gap and another ranking of the magnetic orders.", "r²SCAN puts the filled 5f levels of plutonium too high and the empty ones too low, so the real gap may be much wider than r²SCAN's, as it was by 1.5 to 2 eV in our tests of three dioxides.", "With spin–orbit coupling a gap in r²SCAN is usually too narrow, so it needn't be nearer the real one than the gap without.", "r²SCAN can choose the wrong magnetic order, or give one to a crystal that really has none."], "caution": "Some of these results are doubtful; see the notes after them.", "values": {"refractive_index_at_long_wavelengths": 1.77, "electronic_permittivity": 3.14, "refractive_index_at_589_nm": 1.82, "refractive_index_at_589_nm_by_polarisation": {"at 17° from a": 1.78, "at 11° from c": 1.82, "along b": 1.86}, "birefringence_at_long_wavelengths": 0.059, "birefringence_at_589_nm": 0.082, "abbe_number": 18, "onset_of_direct_absorption_at_1_per_μm_eV": 3.08, "onset_above_band_gap_eV": 0.1, "onset_of_direct_absorption_at_10_per_μm_eV": 3.6, "direct_absorption_at_589_nm_per_μm": 0, "efficiency_of_an_ideal_solar_cell_0.5_μm_thick_by_direct_absorption_percent": 2.7}, "structure": {"cell": {"a": 13.177, "b": 5.327, "c": 13.332, "beta": 117.17}, "sites": [["Cs", "8f", 0.1009, 0.2166, 0.6504], ["Pu", "4c", 0.25, 0.25, 0], ["B", "8f", 0.0866, 0.2567, 0.3533], ["O", "4e", 0, 0.1691, 0.25], ["O", "8f", 0.1192, 0.4998, 0.8671], ["O", "8f", 0.1321, 0.0782, 0.4354], ["O", "8f", 0.1888, 0.3149, 0.0934]], "relaxed_in": "r²SCAN", "starting_structure": "a guess, made by putting other elements into another crystal's structure, and relaxing or resizing it with learned potentials"}, "ground_state": {"method": "r²SCAN", "program": "dft", "energy_above_hull_meV_per_atom": 0, "magnetic_order": "ferromagnetic", "kind_of_order_is_decided_in_this_method": false}, "notes_on_the_results": {"notes": ["Every transition is moved up by 1.57 eV, which makes the least direct gap 2.98 eV, as in HSE06. That is also its band gap.", "The transition across r²SCAN's least direct gap, at Γ, is forbidden or nearly so: its Kane energy 2|p|²/m is under 0.01 eV. No transition at that point up to 3.0 eV higher has a mean Kane energy of 1 eV.", "Some polarisation reaches 1 per μm at 3.06 eV, and at 4.14 eV all of them do, a spread of 1.08 eV. The first polarisation lies at 58° from a and the last at 30° from c, 89° apart. In between, the strongest absorption falls back to 0.27 per μm, at 3.39 eV.", "Up to 10 eV, the mean ε₂, smoothed by 0.1 eV, has 5 peaks, of which the lowest in energy and the most prominent are 1.2 at 3.7 eV, 1.5 at 4.2 eV, 1.3 at 7.5 eV and 1.5 at 8.5 eV.", "Sunlight (AM1.5G) offers 2.0 mA/cm² above the band gap of 2.98 eV, of which a film 500 nm thick on a mirror, with no reflection at its front, absorbs 1.1. With only the radiative loss of a perfect absorber with that gap, a film's efficiency would be 2.7%. That is as uncertain as the absorption near the edge.", "The shift exceeds the gap that it corrects, so the strength of the absorption near the edge is uncertain. Where that absorption is strong, the index is uncertain too, even at long wavelengths. In a magnet one shift for all transitions is crude, and those within an ion's own shell, which colour many such crystals, are missing. With Pu, spin–orbit coupling could lower the edge by anything from almost nothing to about 1.2 eV, and no value from this spectrum is corrected for that. If p, d or f levels of Pu form a band edge, spin–orbit coupling mixes them, which can brighten a weak or forbidden transition, though not one that parity forbids, and can shrink the spread between polarisations. r²SCAN misplaces the f levels of Pu, so the transitions from or to them are unreliable.", "The remaining notes are on the crystal's structure and ground state.", "The ground state's moments on plutonium are the spins alone, without the orbital moments that spin–orbit coupling brings. The real moments on plutonium, and their order, may be quite different, or they may vanish.", "The magnetic order is undecided, since the lowest states are too close to rank with confidence.", "The gap depends on the order: in r²SCAN and on the same k-points, another state, with opposed spins and no net moment, has a gap that is 0.10 eV wider."]}, "run_times": {"this_property": ["HSE06 single point with band energies, 2 runs (24 atoms, 25 k-points, bands at 8 k-points, spin-polarised): 14 to 18 min each on 16 vCPUs (Intel Xeon).", "PBEsol+U single point, 2 runs (24 atoms, 9 k-points, spin-polarised): 21 to 30 s each on 4 vCPUs (Intel Xeon).", "PBEsol+U search for the lowest filling of the orbitals (24 atoms, 9 k-points, spin-polarised, light settings): 72 s on 4 vCPUs (Intel Xeon).", "r²SCAN single point with independent-particle optics, 2 runs (24 atoms, 120 k-points, spin-polarised): 2.1 min (1 k-point for the optics, 57 empty bands) and 22 min (108 empty bands, k·p interpolation between the k-points) on 16 vCPUs (Intel Xeon).", "Together these used 15 vCPU-hours."]}}